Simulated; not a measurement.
{"formula": "Sr2Ir", "space_group": "C2/m", "property": "electric field gradients and quadrupole couplings", "method": {"name": "r²SCAN", "program": "dft", "known_error": "These runs use's own PAW data, which differ from the ground state's."}, "notes": ["The gradients are for atoms at rest. Vzz is the tensor's principal value of largest size. A coupling is the size of eQVzz/h, for the isotope's tabulated quadrupole moment Q (Stone, IAEA, INDC(NDS)-0833, 2021). A site's number counts its element's sites in the structure's order.", "Spin–orbit coupling is left out, which can move the gradients at and beside Ir. In our tests it moved some heavy elements' by next to nothing, and Bi's in Bi₂Se₃ by over half."], "caution": "Some of these results are doubtful; see the notes after them.", "values": {"sites": {"Sr1": {"Vzz_1e21_V_per_m2": 4.16, "asymmetry": 0.13, "isotope": "87Sr", "quadrupole_coupling_size_MHz": 30.7, "highest_NQR_line_MHz": 5.11}, "Sr2": {"Vzz_1e21_V_per_m2": 7.76, "asymmetry": 0.07, "isotope": "87Sr", "quadrupole_coupling_size_MHz": 57.2, "highest_NQR_line_MHz": 9.53}, "Ir": {"Vzz_1e21_V_per_m2": 4.73, "asymmetry": 0.95, "Vzz_axis": "along b", "isotope": "191Ir", "quadrupole_coupling_size_MHz": 93.4, "highest_NQR_line_MHz": 53.3}}}, "structure": {"cell": {"a": 11.898, "b": 4.542, "c": 8.512, "beta": 123.93}, "sites": [["Sr", "4i", 0.0846, 0, 0.3741], ["Sr", "4i", 0.3071, 0, 0.9028], ["Ir", "4i", 0.3821, 0, 0.3473]], "relaxed_in": "r²SCAN", "starting_structure": "a calculated one from the Alexandria database"}, "ground_state": {"method": "r²SCAN", "program": "dft", "energy_above_hull_meV_per_atom": 106, "magnetic_order": "none"}, "notes_on_the_results": {"notes": ["By Löwdin's projections in the DFT code, Ir's d orbitals hold 8.25 electrons, and dxy + dx²−y² − (dxz + dyz)/2 − dz² is −0.16, with z along the axis of Vzz. These counts move charge from anions to cations, so they compare only between sites with like neighbours, and to about 0.03 electron. A positive imbalance makes Vzz more positive, but uneven p orbitals, which aren't counted, often outweigh it.", "The gradient at Ir is less sure than the known error says.", "At Sr1 and Sr2, a coarser mesh of k-points may change the gradient by up to a quarter, or by 0.04 × 10²¹ V/m² where it is small.", "Where the asymmetry is near 1, Vzz's sign and axis say little."]}, "run_times": {"this_property": ["r²SCAN single point with electric field gradients (6 atoms, 2,160 k-points): 2.4 min on 4 vCPUs (Intel Xeon).", "r²SCAN single point with electric field gradients on a coarser k-mesh as a check (6 atoms, 1,080 k-points): 2.0 min on 4 vCPUs (Intel Xeon).", "r²SCAN single point (6 atoms, 450 k-points): 46 s on 4 vCPUs (Intel Xeon).", "Together these used 21 vCPU-minutes."]}}